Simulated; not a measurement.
{"formula": "PbHfS3", "space_group": "Pnma", "property": "lattice thermal conductivity", "of": {"temperature_K": 300}, "method": {"name": "the phonons' Boltzmann equation with three-phonon, four-phonon and isotope scattering, and wave-like tunnelling between branches, on forces from r²SCAN+rVV10", "program": "The DFT code, phono3py 4.13 and FourPhonon 1.3, with our own scripts for the force constants", "known_error": "In our test of r²SCAN near 300 K on 44 crystals that are bonded in three dimensions, it lay typically 13% above single crystals' measured values and 50% above polycrystals', and one in ten was off by a factor of 2."}, "notes": ["The conductivity is a mean over directions, for the perfect lattice as it is at 0 K, whether or not that survives to this temperature.", "The force constants were fitted to the forces in 70 randomly displaced supercells, with Born charges found by perturbation theory with r²SCAN.", "The strongest bonds set the cubic forces' share, which says little of a loosely held atom.", "The carriers' medians are weighted by the heat that each mode carries, and that of the free path needn't be the product of the other two. These medians follow whichever modes still carry the heat, so more scattering can raise them.", "The carriers' speed along a direction is only its part that way, and the figures that name no direction are of the mean.", "Branches are counted from the lowest at each wavevector.", "The phonons' mesh has 315 wavevectors, and a listed mode's share of the heat is that of all its equivalent wavevectors together. The modes nearest Γ also stand for the longer waves that the mesh misses, so their shares, and those of the lowest frequencies, depend on the mesh.", "Tunnelling between branches is in the conductivity, and is left out of the shares of the heat and of the medians.", "Wavevectors q are in the reciprocal axes of the conventional cell.", "The vibrations are calculated without spin–orbit coupling, which can shift them with such heavy atoms.", "The remaining notes are on the crystal's structure and ground state.", "With spin–orbit coupling a gap in r²SCAN+rVV10 is usually too narrow, so it needn't be nearer the real one than the gap without."], "caution": "The crystal's structure or ground state is in some doubt; see the notes after the results.", "structure": {"cell": {"a": 9.011, "b": 3.749, "c": 13.906}, "sites": [["Pb", "4c", 0.014, 0.25, 0.1744], ["Hf", "4c", 0.1662, 0.25, 0.5502], ["S", "4c", 0.0119, 0.25, 0.3949], ["S", "4c", 0.1688, 0.25, 0.9902], ["S", "4c", 0.2733, 0.25, 0.7152]], "relaxed_in": "r²SCAN+rVV10", "starting_structure": "a measured one from the Crystallography Open Database"}, "values": {"conductivity_W_per_m_K": 1.5, "conductivity_by_axis_W_per_m_K": {"a": 0.78, "b": 3.1, "c": 0.68}, "isotopically_pure_conductivity_W_per_m_K": 1.5, "conductivity_in_100_nm_grains_W_per_m_K": 1.1, "conductivity_by_axis_within_one_100_nm_grain_W_per_m_K": {"a": 0.54, "b": 2.4, "c": 0.49}, "frequency_below_which_heat_is_carried_in_100_nm_grains_cm-1": {"50%": 50, "90%": 129}, "percent_of_heat_by_the_lowest_three_branches_in_100_nm_grains": 34, "lattice_thermal_diffusivity_mm2_per_s": 0.93, "isochoric_heat_capacity_MJ_per_m3_K": 1.63, "heat_carriers": {"median_free_path_nm": 14, "median_speed_km_per_s": 1.5, "median_lifetime_ps": 12, "percent_of_heat_capacity_that_carries_half_the_heat": 1.3}, "heat_carriers_along_the_best_direction": {"median_speed_km_per_s": 1.5, "median_lifetime_ps": 7.7, "percent_of_heat_capacity_that_carries_half_the_heat": 1.8}, "heat_carriers_along_the_worst_direction": {"median_speed_km_per_s": 1.0, "median_lifetime_ps": 26, "percent_of_heat_capacity_that_carries_half_the_heat": 0.16}, "frequency_below_which_heat_is_carried_cm-1": {"50%": 30, "90%": 122}, "percent_of_heat_by_frequency_cm-1": {"0 to 20": 28, "20 to 40": 27, "40 to 60": 13, "60 to 80": 10, "80 to 100": 7, "100 to 120": 5, "120 to 140": 4, "140 to 160": 0, "160 to 180": 0, "180 to 200": 1, "over 200": 4}, "percent_of_heat_by_branch": {"1": 19, "2": 17, "3": 12, "4": 2, "5": 5, "6": 1, "7 to 60": 44}, "modes_that_carry_the_most_heat": [{"branch": 3, "at": "q = (0, 1/15, 0)", "equivalent_wavevectors": 2, "frequency_cm-1": 24, "speed_km_per_s": 3.8, "lifetime_ps": 53, "percent_of_heat": 5.3}, {"branch": 1, "at": "q = (0, 1/15, 0)", "equivalent_wavevectors": 2, "frequency_cm-1": 10, "speed_km_per_s": 1.7, "lifetime_ps": 160, "percent_of_heat": 3.0}, {"branch": 2, "at": "q = (1/7, 1/15, 0)", "equivalent_wavevectors": 4, "frequency_cm-1": 14, "speed_km_per_s": 1.7, "lifetime_ps": 81, "percent_of_heat": 2.9}, {"branch": 3, "at": "q = (1/7, 1/15, 0)", "equivalent_wavevectors": 4, "frequency_cm-1": 28, "speed_km_per_s": 3.3, "lifetime_ps": 22, "percent_of_heat": 2.8}, {"branch": 1, "at": "q = (1/7, 1/15, 1/3)", "equivalent_wavevectors": 8, "frequency_cm-1": 18, "speed_km_per_s": 1.6, "lifetime_ps": 37, "percent_of_heat": 2.3}, {"branch": 2, "at": "q = (1/7, 0, 1/3)", "equivalent_wavevectors": 4, "frequency_cm-1": 17, "speed_km_per_s": 1.7, "lifetime_ps": 50, "percent_of_heat": 2.2}, {"branch": 2, "at": "q = (0, 1/15, 0)", "equivalent_wavevectors": 2, "frequency_cm-1": 13, "speed_km_per_s": 2.2, "lifetime_ps": 67, "percent_of_heat": 2.1}, {"branch": 1, "at": "q = (0, 0, 1/3)", "equivalent_wavevectors": 2, "frequency_cm-1": 13, "speed_km_per_s": 1.5, "lifetime_ps": 90, "percent_of_heat": 2.0}], "heat_capacity_weighted_anharmonic_linewidth_percent_of_frequency": 3.4, "cubic_forces_at_classical_thermal_displacements_percent_of_harmonic": 17, "four_phonon_percent_of_heat_carrying_phonons_scattering": 11, "tunnelling_percent_of_conductivity": 9}, "ground_state": {"method": "r²SCAN+rVV10", "program": "dft", "energy_above_hull_meV_per_atom": 0, "magnetic_order": "none"}, "notes_on_the_results": {"notes": ["The conductivity would be 15% higher without four-phonon scattering, and 1% lower in the relaxation-time approximation.", "Our own correction for the longest sound waves, which phono3py's mesh samples poorly, gives 12% of the conductivity.", "The grains' walls are taken to scatter every phonon. The conductivity in grains includes 0.14 W/(m K) of tunnelling, which was calculated again with the walls' scattering added to the modes' widths. The values by axis within one grain include tunnelling.", "Tunnelling isn't calculated again for the mean values without four-phonon scattering and with one isotope of each element, but is held at 0.14 W/(m K).", "By the fitted force constants, the lowest optical mode at Γ is 27 cm⁻¹, moving the atoms mostly along b, with 47% of its kinetic energy on Pb, 37% on Hf and 16% on S; and the lowest mode of the waves that double the cell, at q = (0, 0, 1/2), is 18 cm⁻¹, moving the atoms mostly along b, with 45% of its kinetic energy on Pb, 37% on Hf and 18% on S. Under 40 cm⁻¹ the fit can be off by tens of cm⁻¹, and can hide a weak instability. A mode can be low because its atoms are heavy, so these shares needn't show which atom is held most loosely.", "A separate calculation of its harmonic spectrum, by frozen waves, found no imaginary mode at its own wavevectors.", "The remaining notes are on the crystal's structure and ground state.", "Spin–orbit coupling narrows the gap in r²SCAN+rVV10 little, if at all. In our tests on such compounds of Pb, Bi or Po, that gap was typically 20 to 30% narrower than HSE06's, which may itself be too wide."]}, "run_times": {"this_property": ["Drawing of randomly displaced supercells: 2 s on 4 vCPUs (AMD EPYC).", "r²SCAN+rVV10 single point, 74 runs: from 12 s (60 atoms, 5 k-points) to 98 s (100 atoms, 12 k-points) on 16 vCPUs, summing to 37 min.", "r²SCAN DFPT permittivity and Born charges with their ground state (20 atoms, 36 k-points, further k-points of its own for the field's response): 3.8 min on 4 vCPUs (Intel Xeon 6975P-C).", "phono3py and FourPhonon, phonon Boltzmann transport with three-phonon scattering and randomly sampled four-phonon processes, after a fit of force constants to given forces (20 atoms, 315 three-phonon q-points): 3.3 min on 16 vCPUs (AMD EPYC).", "Together these used 11 vCPU-hours."]}}